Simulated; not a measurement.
{"step": "TaNI3* + H* → TaNI2* + HI*", "face": "ε-TaN(10-11)", "about": "Part of a network of reactions for the thermal atomic layer deposition of TaN on itself. The slab was cut from the crystal at rev-vdW-DF2's lattice (a = 5.210, c = 2.913 Å), and is 9.2 Å thick, with its lowest 58% of atoms held and N outermost. In rev-vdW-DF2 it had the lowest surface energy of 12 endings with the film's own formula, of 4 low-index faces that aren't polar, each in its smallest cell. In rev-vdW-DF2's tests of this slab with Cl, CO and an adatom, a finer k-mesh than the energies' moved an energy of adsorption by up to 0.02 eV (0.7%), a wider cell (where the site was the same) by 0.006 eV (0.3%), and more held layers by 0.03 eV (1.1%), where the percentages are of those energies' mean size. Vibrations are taken on a rigid slab, so by the reduced mass the stretch of a bond to one of its N, other than H's, can be a quarter or more too low. The film is taken to be this form of the crystal, though it may grow in another, or be amorphous.", "method": "Plane-wave PAW DFT in our DFT code. rev-vdW-DF2 made the structures and vibrations, from starts that learned potentials proposed, and r²SCAN+rVV10, optB88-vdW and RPBE are single points on those structures. optB88-vdW is close kin to rev-vdW-DF2, so their agreement shows little, and RPBE has no dispersion, so it binds large fragments too weakly. A star marks what is adsorbed. Each fragment is alone in its cell on a clean face, where a film that grows is crowded and rough. Energies are electronic, with no zero-point energy unless they say so. The slab is Ta48N48, with its lowest 56 atoms held, in a cell of 1.12 nm² by 27.5 Å, with a dipole correction. Its k-mesh is 2×2 shifted for structures and 3×3 shifted for energies, which are extrapolated from a Gaussian smearing of 0.2 eV. Each energy had a search for lower electronic states. rev-vdW-DF2's also tested for a magnet, and the other methods have spin only where it found one. Wavenumbers are with the slab held still, so by the reduced mass the stretch of a bond to one of its atoms is too low, by up to about half where that atom is much the lighter. Reactants and products are each at their lowest found, and apart, from runs that aren't among those timed here. Atoms count as bonded within 1.22 times the sum of their covalent radii plus 0.1 Å, and hollows of different stacking aren't told apart.", "search": "The learned potential PET-MAD began 36 scans and 80 guesses with the bonds half made, and refined the lowest, which it also tried at 24 other places. Another learned potential climbed from 32 copies of the lowest tops. DFT tried 1 of the lowest paths, and a lower one may exist. Moves between sites and conformers are taken to be faster than the step. One calculator jumped between all these structures, which is the likely cause of any warning on its trajectory's energy.", "known_errors": ["Against 15 barriers of small molecules on Ru, Rh, Ir and NiAl, derived from measurements (three are those of functionals that match molecular beams, one of them RPBE), the mean absolute error was 0.41 eV (46% of the mean size) in rev-vdW-DF2, 0.50 (55%) in r²SCAN+rVV10, 0.35 (39%) in optB88-vdW and 0.16 (18%) in RPBE. On average rev-vdW-DF2 put the 7 from the gas 0.56 eV (77%) too low, the 5 splittings on the surface 0.29 eV (31%) too low and the 3 recombinations 0.28 eV (22%) too high. In rev-vdW-DF2, 29 differences between them of over 0.2 eV (0.87 on average) were 58% off, and 86% had the right sign. So rev-vdW-DF2 missed our pass mark (0.2 eV and 25%, with differences under 50% off and 85% right in sign). RPBE met it. Trends between faces are barely tested. No measured case had a halogen, a precursor or a large ligand, or was on Mo or a silicide.", "In all 26 whole reactions that were checked against tabulated enthalpies (of metal halides, carbonyls and RuO₄), all four methods put the way from the gaseous precursor to the film too far uphill, by a mean 1.6 to 1.9 eV a molecule (47% to 57% of the mean size). Their spread doesn't show this error, and how it's shared among the steps is unknown.", "A random 162 steps were searched again on PET-MAD alone, about three times as hard and from another seed. In rev-vdW-DF2 its top was over 0.1 eV lower (about 14% of a typical barrier) in 24, and that much higher in 11. Only 10 of the lower ones were converged saddles that lead to the products, and those were at most 0.5 eV lower.", "As a test of the program alone, VASP made r²SCAN+rVV10 single points on the same structures for 1099 steps of smaller fragments without spin. Its barriers differed from our DFT code's by a mean 0.004 eV (0.6% of their mean size), and by at most 0.03."], "outcome": "The top is a saddle that was converged on DFT's forces, with a negative curvature along its mode. DFT relaxations from its two sides gave the structures before and after it. Those could stop at 0.05 eV/Å, so either may be a shelf and no true minimum. The saddle's mode hardly changes the reacting Ta–I or I–H distance, so it's mainly another motion, such as a turn, a slide or an approach to the slab.", "top_above_the_reactants_eV": {"rev-vdW-DF2": 2.72, "r²SCAN+rVV10": 2.9, "optB88-vdW": 2.72, "RPBE": 2.54, "range": "0.36 eV, 13% of their mean size (0.18 eV without RPBE)"}, "reaction_energy_eV": {"rev-vdW-DF2": 1.94, "r²SCAN+rVV10": 2.04, "optB88-vdW": 1.94, "RPBE": 1.9, "range": "0.14 eV, 7% of their mean size (0.10 eV without RPBE)", "signs": "agree"}, "rates": {"about": "By transition-state theory, at kT/h over the highest in free energy of the top and the two sides, with no tunnelling, diffusion or count of equivalent paths. Where two fragments meet, a constant is per site, and is to be multiplied by both coverages. The adsorbate's atoms vibrate harmonically on a rigid slab, with imaginary modes and those under 50 cm⁻¹ raised to that, which understates the entropy of what is loosely bound.", "°C": [200, 300, 400], "forward": {"rev-vdW-DF2_zero_point_change_to_the_top_eV": -0.06, "rev-vdW-DF2_prefactor_over_the_top_at_300_°C_per_s": "3.5e+13", "log10_rate_constant_per_s": {"rev-vdW-DF2": [-14.8, -9.8, -6.2], "r²SCAN+rVV10": [-16.8, -11.4, -7.6], "optB88-vdW": [-14.8, -9.8, -6.3], "RPBE": [-13.0, -8.3, -5.0], "range": [3.8, 3.1, 2.6], "range_without_RPBE": [2.0, 1.6, 1.4]}}, "backward": {"rev-vdW-DF2_zero_point_change_to_the_top_eV": 0.0, "rev-vdW-DF2_prefactor_over_the_top_at_300_°C_per_s": "1.1e+13", "log10_rate_constant_per_s": {"rev-vdW-DF2": [4.8, 6.2, 7.3], "r²SCAN+rVV10": [3.8, 5.4, 6.6], "optB88-vdW": [4.7, 6.2, 7.2], "RPBE": [6.1, 7.4, 8.2], "range": [2.3, 2.0, 1.6], "range_without_RPBE": [1.0, 0.8, 0.7]}}}, "in_rev-vdW-DF2": {"apart": {"TaNI3*": "Ta to 1 N and 2 Ta; I to 1 Ta; I to 2 Ta; N to 2 Ta", "H*": "H to 2 Ta", "TaNI2*": "Ta to 1 N and 4 Ta; I to 1 Ta; N to 2 Ta", "HI*": "I to 2 Ta"}, "along_the_path": {"before": {"eV_against_the_top_on_the_structures_mesh": -2.58, "parting_Ta1–I4_Å": 2.97, "forming_I4–H6_Å": 3.05, "bonded": "Ta to 1 N and 2 Ta; I to 1 Ta (×2); N to 2 Ta; H to 2 Ta"}, "top": {"eV_against_the_top_on_the_structures_mesh": 0.0, "parting_Ta1–I4_Å": 4.58, "forming_I4–H6_Å": 1.66, "bonded": "Ta to 1 N and 2 Ta; I to 1 Ta (×2); N to 2 Ta"}, "after": {"eV_against_the_top_on_the_structures_mesh": 0.0, "parting_Ta1–I4_Å": 4.67, "forming_I4–H6_Å": 1.65, "bonded": "Ta to 1 N and 2 Ta; I to 1 Ta (×2); N to 2 Ta"}}, "at_the_top": {"bonds_to_the_slab_Å": {"Ta1–N(s)": [1.96], "Ta1–Ta(s)": [2.9, 2.9], "I2–Ta(s)": [2.91], "I4–Ta(s)": [3.04], "N5–Ta(s)": [2.05, 2.24]}, "own_bonds_Å": {"Ta1–I2": 2.82, "Ta1–I3": 2.72, "Ta1–N5": 1.87, "I4–H6": 1.66}, "bader_charge_e": -0.7, "bader_charges_e": {"Ta1": 1.73, "I2": -0.49, "I3": -0.5, "I4": 0.06, "N5": -1.46, "H6": -0.03}, "work_function_eV": {"clean": 4.28, "with_it": 4.34}, "d_band_centre_of_the_bonded_atoms_when_clean_eV": 0.86, "largest_move_of_a_slab_atom_Å": 0.21, "wavenumbers_cm-1": "261i 20 25 28 32 55 62 82 91 107 149 161 203 270 274 410 826 1988", "structure_Å": "Ta1 0.00 0.00 1.50; I2 -1.64 -2.18 2.22; I3 1.17 0.32 3.94; I4 4.49 -0.26 2.37; N5 -0.09 1.65 0.63; H6 5.95 -0.94 1.95; Ta(s) 0.64 0.68 -1.25; Ta(s) -0.67 -1.97 -0.52; N(s) 1.11 -0.95 0.20; Ta(s) 4.77 0.66 -0.51; Ta(s) -0.64 3.27 -0.49"}}, "run_times": ["a search for a fragment's poses with the learned potential PET-MAD (101 atoms): 571 s on 16 vCPUs (AMD EPYC).", "a search for a step's saddles with the learned potential PET-MAD (102 atoms): 2,091 s on 16 vCPUs (AMD EPYC).", "rev-vdW-DF2 search for a saddle and its ends in our DFT code, with the learned potential PET-MAD choosing the steps, 2 runs (102 atoms): 1,447 to 1,478 s each on 16 vCPUs (Intel Xeon).", "rev-vdW-DF2 relaxation of a slab in our DFT code (96 atoms): 72 s on 16 vCPUs (AMD EPYC).", "rev-vdW-DF2 single point on a slab in our DFT code, with a search for lower electronic states, 3 runs (96 to 102 atoms): 88 to 1,158 s each on 16 vCPUs (AMD EPYC, Intel Xeon).", "r²SCAN+rVV10 single point on a slab in our DFT code, with a search for lower electronic states, 2 runs (96 to 102 atoms): 280 to 794 s each on 16 vCPUs (AMD EPYC, Intel Xeon).", "optB88-vdW single point on a slab in our DFT code, with a search for lower electronic states, 2 runs (96 to 102 atoms): 118 to 127 s each on 16 vCPUs (AMD EPYC, Intel Xeon).", "RPBE single point on a slab in our DFT code, with a search for lower electronic states, 2 runs (96 to 102 atoms): 90 to 103 s each on 16 vCPUs (AMD EPYC, Intel Xeon).", "searches for saddles and their ends with a learned potential, and not DFT (102 atoms): 32 s on one shared H100.", "rev-vdW-DF2 force constants of an adsorbate by finite differences in our DFT code (102 atoms): 1,890 s on 16 vCPUs (Intel Xeon)."]}